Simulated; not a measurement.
{"formula": "BaZnP2O7", "space_group": "P-1", "property": "point defect", "of": {"defect": "interstitial H"}, "method": {"name": "HSE06 supercell at one k-point, with the atoms held where r²SCAN left them after a search in PBEsol, and corrected for its size", "program": "VASP 6.6.1, with our DFT code for the band gap and the permittivities, and pydefect 0.10.1 for the correction", "known_error": "Hydrogen's levels were 0.09 eV from measured ones on average in eight semiconductors, though in wide gaps it came out deep where a shallow state is also seen."}, "notes": ["Charges from +1 to −1 were calculated, in a supercell of 88 atoms whose images lie 10.3 Å apart. There, at one mean-value k-point, away from Γ, VASP relaxed eleven defect structures with PBEsol, and then, with r²SCAN, the best at each charge that the defect held. A relaxation stops, often at its first step in the second functional, once it is predicted to gain under 4 meV more in the first or 8 meV in the second, and that gain is counted. One that runs out of steps may have up to 50 meV left. The size correction (after Kumagai and Oba) uses a static permittivity of 7.0 to 10.5 by axis.", "Only its likeliest places were calculated, so a lower one may have been missed. Only the nearest neighbours are listed, so longer bonds may be left out.", "The remaining notes are on the crystal's structure and ground state.", "The gap in r²SCAN is typically 20 to 30% too narrow, by our tests."], "caution": "Some of these results are doubtful; see the notes after them.", "values": {"host_band_gap_eV": 6.51, "stable_charges": [1, -1], "transition_levels": [{"charges": "+1/-1", "above_valence_band_eV": 4.53, "below_conduction_band_eV": 1.98}]}, "structure": {"cell": {"a": 5.311, "b": 7.357, "c": 7.595, "alpha": 102.57, "beta": 92.5, "gamma": 94.11}, "sites": [["Ba", "2i", 0.2018, 0.2765, 0.4317], ["Zn", "2i", 0.2007, 0.1119, 0.8946], ["P", "2i", 0.2972, 0.7689, 0.2855], ["P", "2i", 0.2949, 0.6887, 0.8998], ["O", "2i", 0.0677, 0.8857, 0.2974], ["O", "2i", 0.1112, 0.8447, 0.9061], ["O", "2i", 0.2153, 0.5218, 0.7534], ["O", "2i", 0.2702, 0.6275, 0.0901], ["O", "2i", 0.2951, 0.6521, 0.426], ["O", "2i", 0.4315, 0.2311, 0.1031], ["O", "2i", 0.4559, 0.1087, 0.7033]], "relaxed_in": "r²SCAN", "starting_structure": "a measured one from the Crystallography Open Database"}, "ground_state": {"method": "r²SCAN", "program": "our DFT code", "energy_above_hull_meV_per_atom": 0, "magnetic_order": "none"}, "notes_on_the_results": {"notes": ["VASP then ran HSE06 on three of the defect's structures and on the perfect cell, with the atoms held. Those are the states that were stable in r²SCAN or might become so, and the hybrid hasn't tested any other charge. The valence-band top is the perfect cell's highest level, moved by r²SCAN's step from its k-point to the true top, and the gap of 6.5 eV is HSE06's by our DFT code.", "As the Fermi level rises through the gap, the defect's charge goes from +1 to −1. (+1/−1) lies 4.53 eV above the valence-band top and 1.98 eV below the conduction-band bottom. It takes more than one electron at once (negative U), and there the charge 0 lies 1.05 eV higher.", "Counting from the valence-band top, the study from r²SCAN's energies, in the same gap, has (+1/−1) at 4.43 eV.", "At a charge of +1, it has 1 O at 1.05 Å. At a charge of −1, it has 1 Zn at 1.60 Å, and one Zn atom has moved 0.8 Å towards it.", "HSE06 often makes so wide a gap too narrow, by a few tenths of an eV or, in the widest, by over 2 eV, so levels may lie further from one edge or both than is given, and one just inside the true gap may be missed."]}, "run_times": {"this_property": ["Our DFT code, r²SCAN single point (22 atoms, 36 k-points): 15 s on 4 vCPUs (AMD EPYC).", "Our DFT code, HSE06 single point with band energies (22 atoms, 24 k-points, bands at 1 k-point): 89 s on 16 vCPUs (AMD EPYC).", "Our DFT code, r²SCAN single point with band energies (22 atoms, 72 k-points, bands at 4 k-points): 10 s on 16 vCPUs (AMD EPYC).", "Our DFT code, r²SCAN DFPT Γ-point phonons, permittivity and Born charges with their ground state (22 atoms, 36 k-points, further k-points of its own for the field's response): 50 s on 16 vCPUs (AMD EPYC).", "pydefect, finite-size charge corrections, 13 runs: 2 to 3 s each on 4 vCPUs, summing to 29 s.", "Its runs, timed or not, include those on the perfect crystal, and the semilocal search for the defect's structures."]}}